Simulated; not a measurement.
{"material": "amorphous Sb₅₈Se₄₂", "nominal_atomic_percent": {"Sb": 58.0, "Se": 42.0}, "how_its_cells_were_made": "A learned potential (a NEP) cooled 6 melts of about 100 atoms (starting temperature 1200 K) at 0.7 to 2.1 K/ps, under 0.3 GPa, and another, PET-MAD, annealed them. VASP, in r²SCAN+rVV10 without spin, then relaxed each glass's atoms and volume at 0 K. The melts were cooled under a load, which was chosen to bring six trial glasses near their measured densities. So fast a quench leaves more disorder than a real glass has, and the composition may really crystallise or unmix.", "cell": "Number 4 of 6. One cell's values scatter about the glass's.", "atoms_in_the_cell": {"Sb": 58, "Se": 42}, "structure": {"method": "A learned potential's quench, last relaxed in r²SCAN+rVV10 by our DFT code.", "cubic_cell_side_angstrom": 14.516, "positions_angstrom": {"Sb": [[2.42, 9.74, 8.75], [3.75, 4.53, 11.89], [6.18, 8.82, 0.21], [14.37, 12.52, 9.48], [1.93, 9.7, 3.56], [8.24, 6.5, 2.84], [9.47, 12.71, 10.7], [3.71, 0.97, 3.29], [10.74, 6.91, 6.15], [1.05, 0.65, 6.49], [8.7, 10.89, 12.92], [12.72, 7.5, 9.58], [1.47, 2.86, 3.48], [7.97, 10.38, 3.07], [6.02, 1.19, 11.62], [9.7, 11.13, 6.67], [6.58, 7.04, 11.59], [12.74, 12.74, 5.4], [12.96, 0.45, 8.26], [9.55, 4.08, 14.32], [0.78, 6.88, 12.09], [11.98, 2.7, 5.7], [0.17, 6.2, 4.21], [1.83, 9.82, 0.66], [12.83, 10.16, 13.36], [14.04, 8.09, 0.6], [8.74, 2.64, 2.25], [13.7, 13.21, 0.47], [5.33, 3.11, 8.38], [9.72, 13.16, 2.72], [3.77, 11.46, 12.55], [9.72, 8.37, 9.98], [14.23, 4.09, 7.17], [4.88, 2.22, 0.68], [0.44, 6.87, 7.9], [2.61, 13.55, 1.41], [8.34, 3.07, 5.83], [3.91, 12.27, 8.75], [2.29, 3.23, 6.2], [8.31, 5.21, 8.53], [7.26, 0.51, 0.91], [5.98, 8.32, 2.99], [6.24, 11.72, 5.14], [11.4, 14.47, 13.76], [5.7, 3.59, 4.81], [12.96, 3.66, 1.56], [2.95, 13.43, 5.25], [0.96, 5.17, 1.66], [7.59, 0.5, 6.94], [14.44, 9.45, 11.03], [3.61, 7.77, 14.2], [1.26, 1.04, 12.74], [13.65, 8.82, 3.4], [11.79, 3.11, 10.71], [3.63, 6.71, 6.45], [14.38, 2.56, 9.62], [5.88, 11.65, 0.05], [13.69, 0.81, 4.25]], "Se": [[10.52, 8.96, 12.81], [8.2, 0.53, 12.96], [10.36, 13.59, 6.14], [9.84, 8.59, 3.4], [7.47, 2.41, 9.77], [10.92, 0.94, 2.24], [4.13, 9.22, 6.8], [2.13, 13.78, 9.86], [5.0, 0.64, 7.52], [6.04, 3.47, 13.04], [8.54, 7.74, 7.48], [0.48, 12.85, 12.81], [2.01, 3.61, 13.54], [6.12, 4.25, 2.33], [6.95, 14.18, 4.52], [11.87, 11.71, 3.2], [3.85, 0.1, 13.64], [6.05, 6.02, 5.75], [11.11, 5.16, 8.13], [3.51, 2.56, 10.22], [11.84, 12.86, 11.69], [5.7, 6.06, 9.39], [7.35, 9.35, 10.58], [10.25, 12.01, 0.33], [4.57, 11.83, 2.28], [10.77, 11.03, 9.09], [10.7, 1.04, 9.48], [0.49, 1.0, 0.77], [9.02, 5.99, 11.12], [11.57, 5.55, 0.55], [11.88, 4.55, 3.84], [2.0, 6.13, 9.9], [12.39, 8.73, 6.78], [3.93, 8.87, 11.83], [2.82, 6.77, 3.97], [0.77, 11.25, 7.32], [13.0, 5.82, 11.65], [8.18, 6.25, 0.21], [7.29, 11.57, 7.51], [12.95, 2.1, 12.88], [5.51, 12.33, 10.82], [1.1, 12.37, 3.67]]}}, "density": {"method": "The volume that VASP's r²SCAN+rVV10 gave after the learned potential's quench.", "known_error": "It was about 4% under the measured density in 32 chalcogenide glasses and films.", "g_per_cm3": 5.63}, "thermal_conductivity": {"method": "Calculated by the harmonic theory of Allen and Feldman, in r²SCAN+rVV10 without spin, by our plane-wave PAW DFT code. That relaxed the cell's atoms again at its volume, to 0.003 eV/Å, and found its force constants by perturbation theory, at 300 eV and Γ. They were interpolated to 4×4×4 wavevectors. The long-ranged forces of the Born charges are left out in this cell, where the filled and empty levels at that k-point, which may be a defect's, lie within 0.5 eV, and the levels there are smeared by 0.05 eV. A mode's diffusivity sums its couplings to the others by the heat flux, and we gave that sum's delta function a Gaussian's standard deviation of 0.32 meV, which is four spacings of the lower half of the modes. The modes have Bose–Einstein statistics, and the structure is frozen at every temperature. Anharmonicity, the long free paths of sound waves, any electrons' heat and a film's interfaces are left out.", "known_error": "It usually reads low, and it failed its check on changes. For about 35 chalcogenide glasses and films at room temperature, it gave a median of about 0.75 of the measured value, and 0.6 to 1.15 for eight in ten. Most bulk selenides read about 0.7, as did Ge₂Sb₂Te₅, the best-measured film, while one laboratory's films and two Te-rich glasses mostly read high. It followed the changes among bulk Ge–Ga–Se glasses, but among like tellurides it did worse than assuming none. Other temperatures are unchecked, and many such glasses soften or crystallise below 600 K.", "cautions": ["Some of these results are doubtful; see the notes after them."], "at_300_k_w_per_m_k": 0.162, "along_x_y_and_z_at_300_k_w_per_m_k": [0.149, 0.175, 0.162], "by_temperature_w_per_m_k": {"100 K": 0.15, "150 K": 0.157, "200 K": 0.16, "250 K": 0.161, "300 K": 0.162, "400 K": 0.163, "500 K": 0.163, "600 K": 0.163}, "notes_on_the_results": {"cautions": ["In this cell, some interpolated modes away from Γ are imaginary, and are left out."]}}, "notes_on_the_results": {"remarks": ["1 of the 6 melts showed Bragg peaks at first, and ended amorphous only when cooled again, faster."]}, "run_times": ["r²SCAN+rVV10 relaxation, perturbation theory and Allen–Feldman sums in our DFT code (100 atoms): 984 s on 16 vCPUs (AMD EPYC)."]}